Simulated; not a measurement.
{"formula": "Ag3SnP7", "space_group": "P2_1/m", "property": "Mössbauer parameters", "of": {"nucleus": "119Sn"}, "method": {"name": "r²SCAN", "program": "dft", "known_error": "In our tests its isomer shifts missed 27 measured ones by 0.12 mm/s on average, and its splittings were typically a quarter off, and too large for tin(II)."}, "notes": ["The parameters are for atoms at rest. Velocities are for the γ ray of 23.87 keV. The splitting has the sign of eQVzz, for the excited level's tabulated quadrupole moment Q of −132 mb (Stone, IAEA, INDC(NDS)-0833, 2021).", "The isomer shift is against CaSnO₃ or SnO₂, from the density at the nucleus by a straight line that is fitted to the measured shifts of 27 sites. How well it ranks similar crystals hasn't been tested.", "Spin–orbit coupling is left out, which can move the gradients at and beside Sn. In our tests it moved some heavy elements' by next to nothing, and Bi's in Bi₂Se₃ by over half."], "structure": {"cell": {"a": 6.387, "b": 11.139, "c": 6.539, "beta": 108.28}, "sites": [["Ag", "2e", 0.0745, 0.25, 0.3252], ["Ag", "4f", 0.3084, 0.6033, 0.684], ["Sn", "2e", 0.6922, 0.25, 0.9569], ["P", "2e", 0.2695, 0.25, 0.7257], ["P", "4f", 0.1664, 0.081, 0.8412], ["P", "4f", 0.1958, 0.5901, 0.2833], ["P", "4f", 0.2788, 0.0888, 0.195]], "relaxed_in": "r²SCAN", "starting_structure": "a measured one from the Crystallography Open Database"}, "values": {"sites": {"Sn": {"isomer_shift_mm_per_s": 1.98, "quadrupole_splitting_mm_per_s": 1.08, "Vzz_1e21_V_per_m2": -12.6, "asymmetry": 0.46, "Vzz_axis": "at 51° to its shortest bond (to P)"}}}, "ground_state": {"method": "r²SCAN", "program": "dft", "energy_above_hull_meV_per_atom": 0, "magnetic_order": "none"}, "notes_on_the_results": {"notes": ["By Löwdin's projections, Sn's valence shell holds 1.49 s and 2.52 p electrons, of which the p orbital along the axis of Vzz holds 0.99 electrons, and the two across it 0.76 each on average. These counts move charge from anions to cations, so they compare only between sites with like neighbours, and to about 0.03 electron. In our tests such counts followed large changes of a gradient, but not always those of about 10%. In a few test crystals an s electron was worth about +3.6 mm/s of shift, and a p electron −0.4.", "The remaining notes are on the crystal's structure and ground state.", "At its size, the gap in r²SCAN is typically 20 to 40% too narrow, by our tests, and can be under half the real one."]}, "run_times": {"this_property": ["r²SCAN single point with electric field gradients (22 atoms, 96 k-points): 14 s on 16 vCPUs (AMD EPYC).", "r²SCAN single point (22 atoms, 96 k-points): 15 s on 16 vCPUs (AMD EPYC).", "Together these used 7.7 vCPU-minutes."]}}